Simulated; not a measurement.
{"formula": "LaYO3", "space_group": "P2_1/m", "property": "Seebeck coefficient against doping and temperature", "of": {"carriers": "holes"}, "method": {"name": "Boltzmann equation at a constant relaxation time, on HSE06's bands with spin–orbit coupling, as our own script fitted them to its levels and r²SCAN's", "program": "The DFT code and BoltzTraP2 26.3.1", "known_error": "In our only tests with gaps over 1 eV in r²SCAN, on three oxides and TiCoSb, whose gaps reach 2.2 eV, it fell short of all 14 measured coefficients, typically by a third. Our checks add no k-points between the lines that a note describes, so a value can occasionally be off by several times what they show, above all where many bands cross near an edge, as in a supercell."}, "notes": ["Each mass is that of one parabolic band with as many holes and the same conductivity or Seebeck coefficient.", "The values without an axis are for grains of all orientations side by side. In so low a symmetry the axes are the conductivity's principal ones, which are found anew at each doping and temperature.", "While one sign of carrier conducts, the coefficient depends on how the relaxation time changes with energy, and not on its length. The second set of values has scattering in proportion to the density of states, which in doped crystals missed measurements by more, nearly always falling short, and sometimes had the wrong sign.", "Doping only moves the Fermi level in the static crystal's bands, which is crude at 10²¹ per cm³. Phonon drag and polarons are left out, and whether the crystal can be so doped or so heated isn't calculated.", "The remaining notes are on the crystal's structure and ground state.", "The gap in r²SCAN is typically 20 to 30% too narrow, by our tests."], "caution": "Some of these results are doubtful; see the notes after them.", "values": {"net_doping_per_cm3": [1e+18, 1e+19, 1e+20, 1e+21], "seebeck_coefficient_microvolt_per_K": {"300 K": [729, 531, 333, 142], "600 K": [790, 592, 394, 196], "900 K": [823, 625, 426, 228]}, "seebeck_coefficient_with_scattering_by_density_of_states_microvolt_per_K": {"300 K": [706, 508, 309, 116], "600 K": [770, 571, 373, 178], "900 K": [804, 606, 407, 210]}, "seebeck_coefficient_by_axis_microvolt_per_K": {"best conducting": {"300 K": [710, 512, 314, 121], "600 K": [764, 566, 367, 169], "900 K": [795, 597, 398, 200]}, "second": {"300 K": [762, 563, 364, 166], "600 K": [818, 619, 420, 221], "900 K": [845, 647, 448, 249]}, "third": {"300 K": [798, 599, 400, 196], "600 K": [841, 642, 443, 240], "900 K": [862, 664, 465, 263]}}, "conductivity_over_relaxation_time_1e18_per_ohm_m_s": {"300 K": [0.011, 0.11, 1.1, 10], "600 K": [0.0093, 0.093, 0.92, 8.8], "900 K": [0.0079, 0.079, 0.79, 7.5]}, "conductivity_over_relaxation_time_by_axis_1e18_per_ohm_m_s": {"best conducting": {"300 K": [0.023, 0.23, 2.3, 20], "600 K": [0.016, 0.16, 1.6, 14], "900 K": [0.012, 0.12, 1.2, 11]}, "second": {"300 K": [0.0059, 0.059, 0.6, 6.6], "600 K": [0.0064, 0.064, 0.65, 6.5], "900 K": [0.0062, 0.062, 0.62, 6.1]}, "third": {"300 K": [0.0036, 0.036, 0.37, 4.7], "600 K": [0.005, 0.05, 0.51, 5.4], "900 K": [0.0053, 0.053, 0.53, 5.4]}}, "fermi_level_below_the_valence_band_top_eV": {"300 K": [-0.16, -0.1, -0.04, 0.03], "600 K": [-0.37, -0.25, -0.13, 0.0], "900 K": [-0.6, -0.42, -0.24, -0.05]}, "conductivity_mass_in_electron_masses": {"300 K": [2.6, 2.6, 2.6, 2.7], "600 K": [3.0, 3.0, 3.1, 3.2], "900 K": [3.6, 3.6, 3.6, 3.7]}, "seebeck_mass_in_electron_masses": {"300 K": [6.2, 6.2, 6.1, 5.6], "600 K": [5.0, 5.0, 4.9, 4.6], "900 K": [4.3, 4.3, 4.3, 4.1]}, "highest_power_factor_over_relaxation_time_1e10_W_per_m_K2_s": {"300 K": 21, "600 K": 34, "900 K": 39}, "doping_at_that_power_factor_per_cm3": {"300 K": 7e+20, "600 K": 1e+21, "900 K": 1e+21}, "seebeck_coefficient_at_that_power_factor_microvolt_per_K": {"300 K": 166, "600 K": 196, "900 K": 228}, "gap_of_these_bands_eV": 4.21}, "structure": {"cell": {"a": 5.818, "b": 3.965, "c": 8.258, "beta": 100.87}, "sites": [["La", "2e", 0.2248, 0.25, 0.3928], ["Y", "2e", 0.3946, 0.25, 0.833], ["O", "2e", 0.0651, 0.25, 0.6587], ["O", "2e", 0.4341, 0.25, 0.1156], ["O", "2e", 0.5532, 0.25, 0.6183]], "relaxed_in": "r²SCAN", "starting_structure": "a calculated one from the Alexandria database"}, "ground_state": {"method": "r²SCAN", "program": "dft", "energy_above_hull_meV_per_atom": 97, "magnetic_order": "none"}, "notes_on_the_results": {"notes": ["The bands are r²SCAN's, corrected by a fit to HSE06's own levels at 48 k-points. Near the edges the fit misses a point that is left out of it by about 3 meV, on average.", "The bands have a gap of 4.21 eV, against a gap of 3.23 eV in r²SCAN with spin–orbit coupling. HSE06 places f bands only roughly, so these results would be unreliable if the narrow f bands of La lay near a band edge, which this calculation doesn't tell.", "Within 0.3 eV of their top, the valence bands have maxima at Γ (one valley), at a point near k = (0.5, 0.18, −0.5) (2 valleys, 0.01 eV lower), at the zone-boundary point k = (0.5, 0, 0) (one valley, 0.05 eV lower), at a point near k = (0, 0.28, 0.5) (2 valleys, 0.15 eV lower) and further off at other points. Here k is in the reciprocal axes of the conventional cell. Valleys with a barrier of under 15 meV between them count as one. Where two bands cross, the interpolation can make the crossing look like a valley.", "The sums count the calculated bands' states within 1.2 eV of the band edges, with BoltzTraP2's limit on the Fermi function's argument (fd._FD_XMAX) set to 60. For the second set, our script finds the mean squared velocity at each energy in bins of 0.005 meV, on up to eight randomly shifted k-meshes.", "BoltzTraP2 interpolated the bands from 804 k-points that symmetry leaves distinct, and misses further points near the edges by about 1 meV. The crystal's lattice planes lie up to 8.1 Å apart, so each k-point near a band edge was put on a line of 12 across the zone, at right angles to those planes. As a check, the sums were repeated with lines of half as many, and with a Fourier series that is smoother from one line to the next, each time with other random shifts. That changes the given tables of Seebeck coefficients and conductivities by 1% or less, with a coefficient's size taken as at least 86 μV/K and at most 500.", "The highest power factor is sought among the dopings of 10¹⁷ to 10²¹ per cm³ that give the coefficient the carriers' own sign, and leave the Fermi level within 0.5 eV of the gap. At 600 and 900 K it is still rising at one of those limits.", "The remaining notes are on the crystal's structure and ground state.", "Another structure of this formula, one from the Materials Project in space group Pnma, lies 81 meV per atom below the crystal."]}, "run_times": {"this_property": ["r²SCAN+SOC single point with band energies, 5 runs (10 atoms, 48 k-points): from 10 s (bands at 12 k-points) to 27 s (bands at 138 k-points) on 16 vCPUs (AMD EPYC), summing to 88 s.", "Gaussian-process model of a hybrid's correction to the bands, 3 runs: 2 to 3 s each on 4 vCPUs (Intel Xeon), summing to 7 s.", "HSE06+SOC single point with band energies, 2 runs (10 atoms, 30 k-points, light settings): 64 s (bands at 16 k-points) and 65 s (bands at 20 k-points) on 16 vCPUs (AMD EPYC).", "r²SCAN+SOC single point with band energies, 3 runs (10 atoms, 48 k-points, bands at 172 k-points): 19 to 26 s each on 16 vCPUs (AMD EPYC), summing to 67 s.", "BoltzTraP2, band interpolation and Boltzmann transport, 3 runs (10 atoms, 9 bands): from 33 s (415 irreducible k-points) to 38 s (804 irreducible k-points) on 4 vCPUs (AMD EPYC), summing to 1.8 min.", "BoltzTraP2, band interpolation and search for valleys (10 atoms, 9 bands, 294 irreducible k-points): 5 s on 4 vCPUs (AMD EPYC).", "Together these used 84 vCPU-minutes."]}}